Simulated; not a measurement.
{"formula": "Ba5AgIn4", "space_group": "P4/mmm", "property": "Bader charges", "method": {"name": "r²SCAN, with Bader's analysis of the density", "program": "our DFT code", "known_error": "In our tests on over 100 crystals, our DFT code's and VASP's mean charges of an element differed by 0.01 e in the median, and by about 0.3 e at most, in perchlorates, where our DFT code's match a calculation with all the electrons."}, "notes": ["A Bader charge is not an oxidation state: in a salt it's usually smaller, and in an alloy it also counts how the atoms share the space.", "Our own script averages the atoms' charges, and gives any maximum of the density on a bond between two like atoms of a non-metal or metalloid to those atoms.", "Electrons between the atoms, as in an electride, count as an atom's unless the density has a maximum there."], "structure": {"cell": {"a": 4.23, "c": 21.139}, "sites": [["Ba", "1a", 0, 0, 0], ["Ba", "2g", 0, 0, 0.2026], ["Ba", "2g", 0, 0, 0.4035], ["Ag", "1d", 0.5, 0.5, 0.5], ["In", "2h", 0.5, 0.5, 0.1045], ["In", "2h", 0.5, 0.5, 0.3018]], "relaxed_in": "r²SCAN", "starting_structure": "a calculated one from the Alexandria database"}, "values": {"mean_charges_e": {"Ba": 1.12, "Ag": -1.09, "In": -1.12}, "mean_basin_volumes_Å3": {"Ba": 31.2, "Ag": 40.6, "In": 45.4}}, "ground_state": {"method": "r²SCAN", "program": "our DFT code", "energy_above_hull_meV_per_atom": 59, "magnetic_order": "none"}, "run_times": {"this_property": ["Our DFT code, r²SCAN single point with Bader charges (10 atoms, 256 k-points): 29 s on 4 vCPUs (AMD EPYC)."]}}